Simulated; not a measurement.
{"fragment": "Rh(acac)3", "formula": "RhC15H21O6", "abbreviations": {"acac": "acetylacetonate, C5H7O2"}, "face": "RhAl(110)", "about": "Part of a network of reactions for the thermal atomic layer deposition of RhAl on itself. The slab was cut from the crystal at rev-vdW-DF2's lattice (a = 2.990 Å), and is 6.4 Å thick, with its lowest 50% of atoms held and Al and Rh outermost. In rev-vdW-DF2 it had the lowest surface energy of 8 endings of 5 low-index faces that aren't polar, each in its smallest cell, at chemical potentials midway between those of the film's equilibria with its two neighbouring solids. In rev-vdW-DF2's tests of this slab with Cl, CO and an adatom, a finer k-mesh than the energies' moved an energy of adsorption by up to 0.04 eV (2.3%), a wider cell (where the site was the same) by 0.009 eV (0.5%), and more held layers by 0.06 eV (3.7%), where the percentages are of those energies' mean size.", "method": "Plane-wave PAW DFT. rev-vdW-DF2 made the structures and vibrations, from starts that learned potentials proposed, and r²SCAN+rVV10, optB88-vdW and RPBE are single points on those structures. optB88-vdW is close kin to rev-vdW-DF2, so their agreement shows little, and RPBE has no dispersion, so it binds large fragments too weakly. A star marks what is adsorbed. Each fragment is alone in its cell on a clean face, where a film that grows is crowded and rough. Energies are electronic, with no zero-point energy unless they say so. The slab is Al56Rh56, with its lowest 56 atoms held, in a cell of 1.77 nm² by 27.5 Å, with a dipole correction. Its k-mesh is 2×2 shifted for structures and 2×2 shifted for energies, which are extrapolated from a Gaussian smearing of 0.2 eV. Each energy had a search for lower electronic states. rev-vdW-DF2's also tested for a magnet, and the other methods have spin only where it found one. Free molecules and solids were relaxed in rev-vdW-DF2 too, in cells and meshes of their own, and each method has one cutoff for them and the slab. Atoms count as bonded within 1.22 times the sum of their covalent radii plus 0.1 Å, and hollows of different stacking aren't told apart. Wavenumbers are with the slab held still, so by the reduced mass the stretch of a bond to one of its atoms is too low, by up to about half where that atom is much the lighter.", "search": "The learned potential PET-MAD relaxed 112 starts, which were made by bringing the free molecule down onto the face, so a form that lies behind a barrier isn't among them. It then tried 96 changes to the lowest. Another learned potential relaxed 144 more starts. DFT relaxed 5 of the proposed structures. Its state came from none of those searches' starts, but from a second search or a saddle's descent. Its metal stayed off the slab. ", "known_errors": ["Against 9 binding energies of H, O and small molecules on Ru, Rh and Ir, derived from measurements, the mean absolute error was 0.33 eV (29% of the mean size) in rev-vdW-DF2, 0.49 (43%) in r²SCAN+rVV10, 0.33 (29%) in optB88-vdW and 0.29 (25%) in RPBE. In rev-vdW-DF2, all of them were too strong. RPBE's error is mostly that of NH₃ and two alkanes, which it binds too weakly or not at all. In rev-vdW-DF2, 7 differences between them of over 0.2 eV (0.61 on average) were 25% off, and 100% had the right sign. So rev-vdW-DF2 missed our pass mark (0.2 eV and 25%, with differences under 50% off and 85% right in sign). Trends between faces are barely tested. No measured case had a halogen, a precursor or a large ligand, or was on Mo or a compound.", "In all 26 whole reactions that were checked against tabulated enthalpies (of metal halides, carbonyls and RuO₄), all four methods put the way from the gaseous precursor to the film too far uphill, by a mean 1.6 to 1.9 eV a molecule (47% to 57% of the mean size). Their spread doesn't show this error, and how it's shared among the steps is unknown.", "A random 75 early fragments were searched again, about three times as hard and from another seed. In rev-vdW-DF2 that found a state over 0.1 eV lower (3% of a mean formation energy) in 6 of them, by at most 0.8 eV. The larger ones among them had had about 50 to 65 starts on PET-MAD, where later ones have 112."], "adsorption_energy_eV": {"reaction": "Rh(acac)3(g) → Rh(acac)3*", "rev-vdW-DF2": -1.55, "r²SCAN+rVV10": -2.05, "optB88-vdW": -1.6, "RPBE": 1.96, "range": "4.01 eV, 224% of their mean size (0.50 eV without RPBE)", "signs": "differ, but only by RPBE's"}, "formation_energy_eV": {"reaction": "Rh(solid) + 15 CH4(g) + 6 H2O(g) → Rh(acac)3* + 25.5 H2(g)", "rev-vdW-DF2": 15.16, "r²SCAN+rVV10": 16.59, "optB88-vdW": 14.53, "RPBE": 21.62, "range": "7.09 eV, 42% of their mean size (2.06 eV without RPBE)", "signs": "agree"}, "desorption": {"about": "Whole, by detailed balance with an ideal gas, assuming that every collision sticks with no barrier, on 15 sites a nm². It may react sooner. The adsorbate's atoms vibrate harmonically on a rigid slab, with imaginary modes and those under 50 cm⁻¹ raised to that, which understates the entropy of what is loosely bound.", "°C": [200, 300, 400], "rev-vdW-DF2_zero_point_change_on_adsorbing_eV": -0.06, "free_energy_of_adsorption_at_10_Pa_eV": {"rev-vdW-DF2": [0.21, 0.59, 0.97], "r²SCAN+rVV10": [-0.29, 0.09, 0.47], "optB88-vdW": [0.16, 0.54, 0.92]}, "log10_rate_constant_per_s": {"rev-vdW-DF2": [5.8, 8.8, 10.8], "r²SCAN+rVV10": [0.5, 4.4, 7.1], "optB88-vdW": [5.3, 8.3, 10.4], "range": [5.3, 4.4, 3.7]}, "unbound_at_this_structure_or_too_weakly_bound_for_a_rate_in": ["RPBE"]}, "in_rev-vdW-DF2": {"bonded": "C to 1 Rh (×5); O to 1 Al (×2); O to 1 Rh", "bonds_to_the_slab_Å": {"C20–Rh(s)": [2.25], "O21–Al(s)": [1.86], "C22–Rh(s)": [2.25], "C24–Rh(s)": [2.43], "O29–Rh(s)": [2.25], "C34–Rh(s)": [2.21], "O35–Al(s)": [1.83], "C36–Rh(s)": [2.33]}, "own_bonds_Å": {"C2–C6": 1.51, "Rh1–O7": 2.02, "C6–O7": 1.28, "C6–C8": 1.4, "C8–C10": 1.41, "C10–C11": 1.51, "Rh1–O15": 2.0, "C10–O15": 1.28, "C16–C20": 1.51, "Rh1–O21": 2.08, "C20–O21": 1.41, "C20–C22": 1.43, "C22–C24": 1.47, "C24–C25": 1.51, "Rh1–O29": 2.03, "C24–O29": 1.34, "C30–C34": 1.52, "Rh1–O35": 2.06, "C34–O35": 1.44, "C34–C36": 1.5, "C36–C38": 1.45, "C38–C39": 1.51, "Rh1–O43": 2.01, "C38–O43": 1.28}, "bader_charge_e": -1.53, "bader_charges_e": {"Rh1": 1.36, "C2": 0.02, "C6": 0.73, "O7": -1.06, "C8": -0.06, "C10": 0.75, "C11": 0.02, "O15": -1.03, "C16": 0.02, "C20": 0.39, "O21": -1.22, "C22": -0.09, "C24": 0.52, "C25": -0.0, "O29": -1.02, "C30": 0.04, "C34": 0.33, "O35": -1.2, "C36": -0.13, "C38": 0.76, "C39": 0.01, "O43": -1.05}, "work_function_eV": {"clean": 5.02, "with_it": 3.73}, "d_band_centre_of_the_bonded_atoms_when_clean_eV": -1.62, "largest_move_of_a_slab_atom_Å": 0.26, "wavenumbers_cm-1": "23 48 52 60 69 75 85 94 97 105 113 136 158 165 175 179 183 199 204 216 224 225 230 242 248 258 263 272 276 280 296 318 327 367 377 380 404 428 435 442 454 469 507 534 542 552 599 603 631 642 653 661 680 692 768 783 797 826 827 868 924 928 939 942 957 980 993 996 1003 1006 1012 1013 1017 1019 1025 1052 1069 1141 1157 1189 1190 1241 1256 1263 1330 1340 1342 1343 1344 1347 1349 1399 1401 1405 1408 1410 1412 1414 1416 1420 1420 1421 1426 1449 1456 1464 1509 1538 2879 2897 2901 2907 2938 2952 2957 2967 2970 2991 3004 3007 3011 3013 3017 3020 3025 3053 3053 3053 3113", "poses_and_their_eV_above_it_on_the_structures_mesh": [["C to 1 Rh (×5); O to 1 Al (×2); O to 1 Rh", 0.0], ["C to 1 Rh (×2); O to 1 Al", 0.46], ["C to 1 Rh (×2); O to 1 Al", 0.5], ["C to 1 Rh (×2); O to 1 Al (×2)", 0.6], ["C to 1 Al; C to 1 Rh; O to 1 Al", 0.6]], "structure_Å": "Rh1 0.00 0.00 3.10; C2 2.72 -0.27 6.40; H3 2.73 -0.89 7.30; H4 3.62 -0.47 5.81; H5 2.75 0.79 6.69; C6 1.50 -0.51 5.55; O7 1.48 0.17 4.46; C8 0.52 -1.42 5.98; H9 0.71 -1.94 6.92; C10 -0.69 -1.73 5.33; C11 -1.63 -2.74 5.92; H12 -2.59 -2.25 6.14; H13 -1.24 -3.18 6.84; H14 -1.83 -3.53 5.19; O15 -1.10 -1.23 4.23; C16 3.27 2.05 2.83; H17 4.36 1.93 2.86; H18 2.85 2.00 3.85; H19 3.03 3.05 2.43; C20 2.62 0.95 2.01; O21 1.23 1.14 1.87; C22 3.10 -0.38 2.12; H23 4.08 -0.51 2.59; C24 2.27 -1.59 2.15; C25 2.88 -2.81 2.80; H26 3.94 -2.96 2.52; H27 2.32 -3.72 2.56; H28 2.83 -2.64 3.89; O29 0.94 -1.57 2.23; C30 -3.68 -0.06 2.99; H31 -3.89 -1.13 2.86; H32 -4.64 0.48 2.98; H33 -3.20 0.08 3.98; C34 -2.77 0.46 1.89; O35 -1.56 -0.32 1.80; C36 -2.43 1.92 2.02; H37 -3.35 2.53 2.08; C38 -1.56 2.42 3.06; C39 -1.66 3.87 3.45; H40 -2.35 4.43 2.80; H41 -0.66 4.33 3.41; H42 -2.01 3.93 4.49; O43 -0.76 1.74 3.78; Rh(s) 3.44 0.33 0.01; Al(s) 0.92 1.33 0.05; Rh(s) 1.14 -1.55 -0.01; Rh(s) -3.79 0.40 -0.07; Al(s) -1.38 -0.60 0.00; Rh(s) -1.51 2.17 -0.10"}, "run_times": ["a search for a fragment's poses with the learned potential PET-MAD (155 atoms): 4,140 s on 16 vCPUs (Intel Xeon).", "relaxations with a learned potential, and not DFT (155 atoms): 48 s on one shared H100.", "rev-vdW-DF2 relaxation of a slab, 6 runs (112 to 155 atoms): 67 to 860 s each on 16 vCPUs (AMD EPYC).", "rev-vdW-DF2 single point on a slab, with a search for lower electronic states, 3 runs (112 to 155 atoms): 45 to 430 s each on 16 vCPUs (AMD EPYC).", "r²SCAN+rVV10 single point on a slab, with a search for lower electronic states, 2 runs (112 to 155 atoms): 139 to 243 s each on 16 vCPUs (AMD EPYC).", "optB88-vdW single point on a slab, with a search for lower electronic states, 2 runs (112 to 155 atoms): 38 to 88 s each on 16 vCPUs (AMD EPYC, Intel Xeon).", "RPBE single point on a slab, with a search for lower electronic states, 2 runs (112 to 155 atoms): 48 to 54 s each on 16 vCPUs (AMD EPYC).", "rev-vdW-DF2 force constants of an adsorbate by finite differences in the DFT code, 8 runs (155 atoms): 993 to 4,081 s each on 16 vCPUs (AMD EPYC, Intel Xeon)."]}